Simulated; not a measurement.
{"subject": "3C-SiC with Pb on 3.12% of the Si sites (1.5×10²¹ cm⁻³)", "series": ["Dopants on 3.12% of the Si sites of 3C-SiC (1.5×10²¹ cm⁻³)", "Pb on Si in 3C-SiC"], "host": {"name": "3C-SiC", "space_group": "F-43m", "conventional_vectors_ang": {"a": [4.357, 0.0, 0.0], "b": [0.0, 0.0, 4.357], "c": [0.0, -4.357, 0.0]}, "about": "Its lattice was relaxed beforehand in our DFT code, with r²SCAN.", "conduction_edge_at": "X", "valence_edge_at": "Γ"}, "cell": {"about": "One neutral dopant in a periodic cell with the undoped lattice, so the dopants form an ordered array, all of them substitutional, with no pairs, clusters or compensating defects. It doesn't show whether so much can be dissolved, or how much of it would be active in a real sample. In particular, one neutral dopant can't form a negative DX centre by taking another's electron.", "formula": "Si31C32Pb", "nearest_dopants_apart_ang": 8.7, "vectors_ang": [[8.713, 0.0, 0.0], [0.0, 8.713, 0.0], [0.0, 0.0, 8.713]]}, "structure": {"method": "r²SCAN in VASP 6.6.1 (our patched build), on a k-mesh of 3×3×3, through Γ, with our own optimiser. PBEsol first relaxed 6 starts with no symmetry in a cell of 64 atoms: the dopant on its site, with its neighbours moved out or in, with a bond broken in either of two ways, and shaken. r²SCAN then relaxed the lowest few there, each with the symmetry that it nearly had, and the best once more with no symmetry and a bond stretched. A form with less symmetry is taken only if it's lower by about 0.03 eV. In r²SCAN, a dopant whose valence differs from the replaced atom's began with a moment, and unless one is given lost it, or was lower without it. A hybrid's own relaxation, which wasn't run, might trap a carrier that this leaves free.", "site": "Si site, beside 4 C", "point_group": "-43m", "keeps_the_site's_symmetry": true, "dopant's_move_ang": 0.0, "bonds_ang": ["C 2.144", "C 2.144", "C 2.144", "C 2.144"], "the_replaced_atom's_bonds_ang": ["C 1.887", "C 1.887", "C 1.887", "C 1.887"], "atoms_near_the_dopant_ang": ["Pb 0.000 0.000 0.000", "C 1.238 -1.238 -1.238", "C 1.238 1.238 1.238", "C -1.238 -1.238 1.238", "C -1.238 1.238 -1.238", "Si 0.012 2.216 2.216", "Si -0.012 2.216 -2.216", "Si -0.012 -2.216 2.216", "Si 0.012 -2.216 -2.216", "Si 2.216 0.012 2.216", "Si 2.216 -0.012 -2.216", "Si 2.216 2.216 0.012", "Si 2.216 -2.216 -0.012", "Si -2.216 -0.012 2.216", "Si -2.216 0.012 -2.216", "Si -2.216 2.216 -0.012", "Si -2.216 -2.216 0.012", "C 1.089 -1.089 3.265", "C 1.089 1.089 -3.265", "C 1.089 3.265 -1.089", "C 1.089 -3.265 1.089", "C 3.265 -1.089 1.089", "C 3.265 1.089 -1.089", "C -3.265 -1.089 -1.089", "C -3.265 1.089 1.089", "C -1.089 -1.089 -3.265", "C -1.089 1.089 3.265", "C -1.089 3.265 1.089", "C -1.089 -3.265 -1.089"]}, "lattice_strain": {"method": "r²SCAN in VASP 6.6.1 (our patched build): the doped cell's stress, less the undoped cell's and corrected for the plane waves' cutoff and the forces left on its atoms, over the host's stiffness. This is the strain that would free the cell, to first order, averaged over the dopant's orientations. It includes the free carriers' own effect. The bands below are at the undoped lattice, and the gap's further change is the undoped host's under this strain, in r²SCAN.", "known_error": "Against measured lattices, for 17 dopants in Si, Ge, diamond, GaAs, GaSb and two oxides, the median error in the strain over the dopants' density was 0.25 Å³, or 9%, with every sign right, which passed our check. In those oxides, Nb's in SrTiO₃ was 1% too large, and Sn's in In₂O₃ 37% too small. It has no layered host.", "mean_linear_strain_percent": 0.637, "linear_strain_over_the_dopants'_density_ang3": 4.21, "gap's_further_change_eV": 0.012}, "bands": {"method": "Each method is a self-consistent run in VASP 6.6.1 (our patched build) on the structure above, with a Gaussian smearing of 0.08 eV and no spin–orbit coupling. Our own script unfolds its orbitals by projecting them on the host's Bloch states. A doped cell's band edge is where most of the weight of the host's edge state has gone, so the dopant's own states may lie in the gap beyond it. Where the dopant splits degenerate states, an edge or valley is the mean of those that fold onto one k-point of the cell. Changes are from the same cell with no dopant, and an edge's own shift is against the mean potential at the cores of the host's atoms beyond the dopant's neighbours. A share on an atom is that of the weight within all the atoms' spheres. Carriers count as free where over half of their orbital (or 35%, if that gives a whole number of them) lies on the host's few states nearest the edge, or nearly all on its nearest dozen, and the edge itself holds some. Two filled orbitals that share one such state evenly count as one. The plane waves reach 430 eV, with the PAW files C_GW, Pb_d_GW and Si_GW. HSE06 takes Pb_d for the dopant. Levels are from the doped cell's valence edge, and their ranges are over the k-points that were run. The dopant's own are the states with over a quarter of their weight on it, within the energies that were looked at.", "known_error": "For 11 isovalent dopants in tetrahedral hosts and In₂O₃, HSE06's change of gap, with the lattice free, always had the measured sign, and a median error of 0.02 eV, or 18% (15 to 34% in the meta-GGAs). It missed our check on the differences between one host's dopants. In our tests on F in ZnO and Al in Si, a cutoff of 620 eV with finer grids moved the meta-GGAs' change of gap, Fermi level and mass by at most 1%. For Al in 54 atoms of Si, a finer k-mesh moved HSE06's by 3%, 1% and under 1%. The array's shape matters. For 147 dopants in two shapes of cell, scaled to one concentration, r²SCAN's change of gap differed by a median of 0.012 eV (28% of it), and for one in ten by over 0.04 eV, or more than its own size.", "HSE06, a screened hybrid": {"k_mesh": "2×2×2, shifted off Γ", "spin": "It was run without spin.", "outcome": "It gives no free carriers.", "undoped_gap_eV": 2.223, "gap_change_eV": 0.002, "conduction_edge": {"shift_eV": 0.058, "weight_kept_percent": 96, "on_the_dopant_percent": 3.1}, "valence_edge": {"shift_eV": 0.056, "weight_kept_percent": 85, "on_the_dopant_percent": 4.6, "split_between": [{"shift_eV": -0.65, "weight_percent": 11}, {"shift_eV": 0.056, "weight_percent": 85}]}, "gap_between_the_cell's_filled_and_empty_bands_at_the_k_points_run_eV": 2.226, "conduction_band_at_the_level_that_one_electron_for_each_dopant_would_reach": {"slope_over_the_undoped_band's": 0.98, "at_each_pair_of_k_points": [0.98, 0.98], "with_only_the_seven_nearest_put_down_to_the_array": 0.98, "with_the_array's_own_slowing": 0.93, "weight_kept_percent": 93, "on_the_dopant_percent": 2.1, "mostly_in_its_shell": "d", "on_the_replaced_atom_when_undoped_percent": 2.2}}, "r²SCAN, a meta-GGA": {"k_mesh": "6×6×6, shifted off Γ", "spin": "It was run without spin.", "outcome": "It gives no free carriers.", "undoped_gap_eV": 1.72, "gap_change_eV": 0.012, "conduction_edge": {"shift_eV": 0.065, "weight_kept_percent": 96, "on_the_dopant_percent": 3.2}, "valence_edge": {"shift_eV": 0.053, "weight_kept_percent": 86, "on_the_dopant_percent": 4.5, "split_between": [{"shift_eV": -0.637, "weight_percent": 10}, {"shift_eV": 0.053, "weight_percent": 86}]}, "gap_between_the_cell's_filled_and_empty_bands_at_the_k_points_run_eV": 1.732, "conduction_band_at_the_level_that_one_electron_for_each_dopant_would_reach": {"slope_over_the_undoped_band's": 0.98, "at_each_pair_of_k_points": [0.98, 0.98], "with_only_the_seven_nearest_put_down_to_the_array": 0.98, "with_the_array's_own_slowing": 0.92, "weight_kept_percent": 93, "on_the_dopant_percent": 2.3, "mostly_in_its_shell": "d", "on_the_replaced_atom_when_undoped_percent": 2.3}}, "TASK, a meta-GGA made for band gaps": {"k_mesh": "6×6×6, shifted off Γ", "spin": "It was run without spin.", "outcome": "It gives no free carriers.", "undoped_gap_eV": 1.99, "gap_change_eV": 0.016, "conduction_edge": {"shift_eV": 0.074, "weight_kept_percent": 96, "on_the_dopant_percent": 3.3}, "valence_edge": {"shift_eV": 0.058, "weight_kept_percent": 86, "on_the_dopant_percent": 4.4, "split_between": [{"shift_eV": -0.679, "weight_percent": 10}, {"shift_eV": 0.058, "weight_percent": 86}]}, "gap_between_the_cell's_filled_and_empty_bands_at_the_k_points_run_eV": 2.005, "conduction_band_at_the_level_that_one_electron_for_each_dopant_would_reach": {"slope_over_the_undoped_band's": 0.98, "at_each_pair_of_k_points": [0.98, 0.98], "with_only_the_seven_nearest_put_down_to_the_array": 0.98, "with_the_array's_own_slowing": 0.92, "weight_kept_percent": 93, "on_the_dopant_percent": 2.3, "mostly_in_its_shell": "d", "on_the_replaced_atom_when_undoped_percent": 2.3}, "dopant's_own_levels": [{"shell": "s", "lies": "in the conduction band", "mean_eV": 4.75, "range_eV": [4.43, 5.08], "filled_percent": 0, "on_the_dopant_percent": 33}], "energies_looked_at_eV": [-1.0, 5.5]}, "LAK, a meta-GGA made for gaps and bonding": {"k_mesh": "6×6×6, shifted off Γ", "spin": "It was run without spin.", "outcome": "It gives no free carriers.", "undoped_gap_eV": 2.134, "gap_change_eV": -0.023, "conduction_edge": {"shift_eV": 0.054, "weight_kept_percent": 96, "on_the_dopant_percent": 3.1}, "valence_edge": {"shift_eV": 0.077, "weight_kept_percent": 83, "on_the_dopant_percent": 5.3, "split_between": [{"shift_eV": -0.609, "weight_percent": 13}, {"shift_eV": 0.077, "weight_percent": 83}]}, "gap_between_the_cell's_filled_and_empty_bands_at_the_k_points_run_eV": 2.111, "conduction_band_at_the_level_that_one_electron_for_each_dopant_would_reach": {"slope_over_the_undoped_band's": 0.98, "at_each_pair_of_k_points": [0.98, 0.98], "with_only_the_seven_nearest_put_down_to_the_array": 0.98, "with_the_array's_own_slowing": 0.92, "weight_kept_percent": 93, "on_the_dopant_percent": 2.2, "mostly_in_its_shell": "d", "on_the_replaced_atom_when_undoped_percent": 2.3}}, "agreement": "The methods agree on the number of free carriers. At the undoped lattice the gap changes by no more than 0.01 eV in HSE06, and widens in r²SCAN and TASK, and narrows in LAK."}, "run_times": ["PBEsol relaxation of a doped cell in VASP, 6 runs (64 atoms): 104 to 229 s each on 8 vCPUs (AMD EPYC, Intel Xeon).", "r²SCAN relaxation of a doped cell in VASP (64 atoms): 486 s on 8 vCPUs (AMD EPYC).", "r²SCAN relaxation of a doped cell in VASP (64 atoms): 1,067 s on 16 vCPUs (Intel Xeon).", "r²SCAN stress of the doped cell in VASP (64 atoms): 468 s on 8 vCPUs (AMD EPYC).", "r²SCAN stress of the undoped cell in VASP (64 atoms): 583 s on 8 vCPUs (AMD EPYC).", "r²SCAN bands of the doped cell in VASP (64 atoms): 525 s on 16 vCPUs (AMD EPYC).", "r²SCAN bands of the undoped cell in VASP (64 atoms): 309 s on 32 vCPUs (AMD EPYC).", "TASK bands of the doped cell in VASP (64 atoms): 328 s on 16 vCPUs (Intel Xeon).", "TASK bands of the undoped cell in VASP (64 atoms): 179 s on 32 vCPUs (AMD EPYC).", "LAK bands of the doped cell in VASP (64 atoms): 580 s on 16 vCPUs (AMD EPYC).", "LAK bands of the undoped cell in VASP (64 atoms): 204 s on 32 vCPUs (AMD EPYC).", "HSE06 bands of the doped cell in VASP (64 atoms): 789 s on 32 vCPUs (AMD EPYC).", "HSE06 bands of the undoped cell in VASP (64 atoms): 603 s on 32 vCPUs (AMD EPYC)."]}